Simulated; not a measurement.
{"formula": "Ba3In2OsO9", "space_group": "Immm", "property": "electric field gradients and quadrupole couplings", "method": {"name": "r²SCAN", "program": "dft", "known_error": "These runs use the DFT code's usual PAW data, as the ground state did."}, "notes": ["The gradients are for atoms at rest. Vzz is the tensor's principal value of largest size. A coupling is the size of eQVzz/h, for the isotope's tabulated quadrupole moment Q (Stone, IAEA, INDC(NDS)-0833, 2021). A site's number counts its element's sites in the structure's order.", "Spin–orbit coupling is left out, which can move the gradients at and beside In and Os. In our tests it moved some heavy elements' by next to nothing, and Bi's in Bi₂Se₃ by over half.", "We haven't compared a gradient at Os with measurement, so the known error doesn't cover it.", "The gradients are those of the magnetic state, whose order, uneven filling of the orbitals or slight distortion can give a site a gradient or an asymmetry that the structure's symmetry forbids. Where it makes a site's atoms differ, the largest is given. An NQR line leaves out the hyperfine field of that order, which would split it.", "The gradient at Os depends on how its open d shell is filled, which spin–orbit coupling, left out here, can change. In our tests on four salts of Fe with nearly degenerate d orbitals, the splittings were mostly 1.6 to 3 times too large.", "The remaining notes are on the crystal's structure and ground state.", "Without a U, r²SCAN can turn an insulating oxide or halide with moments into a metal.", "The magnetic orders were compared without spin–orbit coupling, which is strong on Os, and can change which is lowest.", "r²SCAN can give a metal moments that are too large, or that the real one lacks, and can choose the wrong order."], "caution": "Some of these results are doubtful; see the notes after them.", "structure": {"cell": {"a": 5.887, "b": 8.304, "c": 17.664}, "sites": [["Ba", "4g", 0, 0.2379, 0], ["Ba", "8l", 0, 0.2561, 0.3379], ["In", "2b", 0, 0.5, 0.5], ["In", "2c", 0.5, 0.5, 0], ["In", "4i", 0, 0, 0.1691], ["Os", "4j", 0.5, 0, 0.3321], ["O", "4h", 0, 0.2419, 0.5], ["O", "8l", 0, 0.2695, 0.1702], ["O", "8m", 0.2498, 0, 0.087], ["O", "8m", 0.2617, 0, 0.2556], ["O", "8m", 0.2684, 0, 0.4087]], "relaxed_in": "r²SCAN", "starting_structure": "a guess, made by putting other elements into another crystal's structure, and relaxing or resizing it with learned potentials"}, "values": {"sites": {"Ba1": {"Vzz_1e21_V_per_m2": -2.83, "asymmetry": 0.91, "isotope": "137Ba", "quadrupole_coupling_size_MHz": 16.1, "highest_NQR_line_MHz": 9.12}, "Ba2": {"Vzz_1e21_V_per_m2": -3.93, "asymmetry": 0.61, "isotope": "137Ba", "quadrupole_coupling_size_MHz": 22.4, "highest_NQR_line_MHz": 11.9}, "In1": {"Vzz_1e21_V_per_m2": 3.19, "asymmetry": 0.99, "isotope": "115In", "quadrupole_coupling_size_MHz": 59.6, "highest_NQR_line_MHz": 9.09}, "In2": {"Vzz_1e21_V_per_m2": -27.2, "asymmetry": 0.02, "isotope": "115In", "quadrupole_coupling_size_MHz": 508, "highest_NQR_line_MHz": 84.7}, "In3": {"Vzz_1e21_V_per_m2": 13.6, "asymmetry": 0.25, "isotope": "115In", "quadrupole_coupling_size_MHz": 254, "highest_NQR_line_MHz": 42.1}, "Os": {"Vzz_1e21_V_per_m2": -12.6, "asymmetry": 0.38, "Vzz_axis": "along c", "isotope": "189Os", "quadrupole_coupling_size_MHz": 262, "highest_NQR_line_MHz": 134}, "O1": {"Vzz_1e21_V_per_m2": 8.77, "asymmetry": 0.03, "isotope": "17O", "quadrupole_coupling_size_MHz": 5.43, "highest_NQR_line_MHz": 1.63}, "O2": {"Vzz_1e21_V_per_m2": 6.53, "asymmetry": 0.45, "isotope": "17O", "quadrupole_coupling_size_MHz": 4.04, "highest_NQR_line_MHz": 1.17}, "O3": {"Vzz_1e21_V_per_m2": 7.62, "asymmetry": 0.13, "isotope": "17O", "quadrupole_coupling_size_MHz": 4.72, "highest_NQR_line_MHz": 1.41}, "O4": {"Vzz_1e21_V_per_m2": 8.08, "asymmetry": 0.16, "isotope": "17O", "quadrupole_coupling_size_MHz": 5.0, "highest_NQR_line_MHz": 1.49}, "O5": {"Vzz_1e21_V_per_m2": 7.31, "asymmetry": 0.24, "isotope": "17O", "quadrupole_coupling_size_MHz": 4.53, "highest_NQR_line_MHz": 1.34}}}, "ground_state": {"method": "r²SCAN", "program": "dft", "energy_above_hull_meV_per_atom": 0, "magnetic_order": "ferromagnetic", "kind_of_order_is_decided_in_this_method": false}, "notes_on_the_results": {"notes": ["By Löwdin's projections in the DFT code, Os's d orbitals hold 5.60 electrons, and dxy + dx²−y² − (dxz + dyz)/2 − dz² is −0.18, with z along the axis of Vzz. These counts move charge from anions to cations, so they compare only between sites with like neighbours, and to about 0.03 electron. A positive imbalance makes Vzz more positive, but uneven p orbitals, which aren't counted, often outweigh it.", "At Ba1, Ba2, In1, In2, In3, O1, O2, O3, O4 and O5, a coarser mesh of k-points may change the gradient by up to a quarter, or by 0.04 × 10²¹ V/m² where it is small.", "Where the asymmetry is near 1, Vzz's sign and axis say little.", "The remaining notes are on the crystal's structure and ground state.", "The magnetic order is undecided, since the lowest states are too close to rank with confidence.", "The gap depends on the order: in r²SCAN and on the same k-points, another state, with opposed spins and no net moment, has a gap of 0.21 eV.", "The ground state's Fermi level lies about 0.3 eV below a gap of about 0.5 eV, with 2 holes between them for every 30 atoms.", "Spin–orbit coupling takes the ground state's density of states at the Fermi level from 0.34 to 0.17 per eV per atom."]}, "run_times": {"this_property": ["r²SCAN single point with electric field gradients (30 atoms, 243 k-points, spin-polarised): 2.7 min on 16 vCPUs (Intel Xeon).", "r²SCAN single point with electric field gradients on a coarser k-mesh as a check (30 atoms, 135 k-points, spin-polarised): 5.8 min on 4 vCPUs (Intel Xeon).", "r²SCAN single point (30 atoms, 240 k-points, spin-polarised): 3.8 min on 16 vCPUs (Intel Xeon).", "Together these used 2.1 vCPU-hours."]}}